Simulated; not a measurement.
{"series": "one dangling bond's passivants (at H102, a dangling bond on Ge, backed by two Ge and one O) in a stack of Al₂O₃ on Ge(001), by the passivant", "what_changes": "the passivant", "about": "These values are gathered from the members' own records, and the series may have further members that aren't given here. A pair of members is compared in the methods that have both. The methods disagree on it if two put it in opposite orders, each by more than any stated margin, and it's otherwise too close to tell if one is within that margin. Signs are counted likewise. A percentage is null where the mean size is within the margin. Agreement between methods doesn't show that they're right.", "quantities": [{"quantity": "the energy that passivation takes up, in eV, with atoms exchanged with their elements and the Fermi level at mid-gap in Ge", "methods_and_checks": ["Plane-wave PAW DFT, with waves that fade out about a cutoff of 510 eV and end at 561, the one k-point (¼, ¼, ¼) and 0.01 eV of Gaussian smearing. The meta-GGA r²SCAN and the screened hybrid HSE06 each relaxed all the atoms, at a fixed lattice. The learned potential PET-MAD proposed the forms. Each defect is in its lowest held charge, and a group such as OH is whole unless a note says otherwise. A layer's band edges are calculated apart, in the same functional on a k-mesh, and lined up by the potential at its inner atoms. They are the bulk material's, and lack a thin layer's confinement, though a monolayer's are those of the lone sheet. A crystal's have r²SCAN's shift from spin–orbit coupling, which nothing else has, and a glass's lie in the tails of its bands. Against 10 measured activation energies of H₂'s reaction with dangling bonds and of the H's loss, with zero-point terms, HSE06 was 0.35 eV off on average (16% of their size). That missed our marks, but beat predicting no change between like cases. The others' mean misses were: HISS 0.36 eV (17%), r²SCAN 0.39 eV (18%). At the Si and Ge of a channel, its barriers counted from H₂ in the gas were on average 0.33 eV too low (21%), and its energies to free an H atom 0.48 eV too high (18%). Some of the measured barriers count from H₂ dissolved in the oxide, which could move that first error by 0.1 eV (6%) either way. Those are all in Si, SiGe, SiC or SiO₂, and no other material's, passivant's or step's energy was checked. r²SCAN's anharmonic X–H stretches were on average 2.6% from 12 measured ones, some of them on free surfaces. That failed our check, as it did no better between like cases than predicting no change. Against 10 measured levels of dangling bonds at Si and SiC under SiO₂, HSE06 was 0.58 eV off on average (28% of the gap). That failed our check, as it did no better between like cases than predicting no change. On Si its +1/0 levels were on average 0.31 eV too low (28%), and its 0/−1 levels 0.13 eV too high (12%). On SiC those of a C adatom over a second-layer C, which may not be the measured centre, were 2.01 eV too high (62%). Against 46 measured levels of main-group defects in bulk crystals, placed in the middle of such stacks' channels, HSE06 gave a value for 43, and was 0.13 eV off on average (7% of the gap). That missed our marks, but beat predicting no change between like cases. Against 24 measured levels of transition metals placed likewise, HSE06 was 0.18 eV off on average (13% of the gap). That passed our check. Against 9 measured levels in insulators, which are less surely assigned, HSE06 gave a value for 7, and was 0.54 eV off on average (8% of the insulator's calculated gap), mostly too low. That missed our marks, but beat predicting no change between like cases. Against 36 measured valence offsets at insulators, HSE06 was 0.73 eV off on average (36% of their size), mostly too low. That missed our marks, but beat predicting no change between like cases. HSE06's isotropic hyperfine couplings were a median of 22% from 9 measured ones. That missed our marks, but beat predicting no change between like cases. For Al₂O₃ on Ge(001), the HSE06 barrier for holes from Ge into amorphous Al₂O₃, as a mean over its interfaces, is 0.90 eV (28%) under one laboratory's measurement. "], "members": [{"member": "B in place of the Ge", "note": "At mid-gap HSE06 has the charge −1 when bare, and 0 with the passivant. With the passivant: In HSE06 these atoms have left their sites in the clean stack, by up to 1.8 Å: in charge −1 and −2, O99. The energies and levels of such a charge include that rearrangement.", "HSE06": -0.47, "HISS": -0.56, "r²SCAN": -0.41}, {"member": "Cl", "note": "At mid-gap HSE06 has the charge −1 when bare, and 0 with the passivant. The stack was built round an H atom at this site, so a larger passivant may have less room than one that was there as the insulator grew.", "HSE06": -1.67, "HISS": -1.89, "r²SCAN": -1.85}, {"member": "F", "note": "At mid-gap HSE06 has the charge −1 when bare, and 0 with the passivant. The stack was built round an H atom at this site, so a larger passivant may have less room than one that was there as the insulator grew. In HSE06 the passivant isn't only a cap, as it also bonds to other atoms: in charge 0, Al133. Such a charge's energies aren't those of one bond.", "HSE06": -3.93, "HISS": -4.29, "r²SCAN": -4.02}, {"member": "H", "note": "At mid-gap HSE06 has the charge −1 when bare, and 0 with the passivant.", "HSE06": -0.6, "HISS": -0.78, "r²SCAN": -0.56}, {"member": "NH₂", "note": "At mid-gap HSE06 has the charge −1 when bare, and 0 with the passivant. The stack was built round an H atom at this site, so a larger passivant may have less room than one that was there as the insulator grew. In HSE06 the passivant isn't only a cap, as it also bonds to other atoms: in charge 0, Al133. Such a charge's energies aren't those of one bond.", "HSE06": -1.75, "HISS": -2.1, "r²SCAN": -1.78}, {"member": "OH", "note": "At mid-gap HSE06 has the charge −1 when bare, and 0 with the passivant. The stack was built round an H atom at this site, so a larger passivant may have less room than one that was there as the insulator grew. In HSE06 the passivant isn't only a cap, as it also bonds to other atoms: in charge 0, Al133. Such a charge's energies aren't those of one bond.", "HSE06": -3.47, "HISS": -3.86, "r²SCAN": -3.51}, {"member": "P in place of the Ge", "note": "At mid-gap HSE06 has the charge −1 when bare, and 0 with the passivant. With the passivant: In HSE06's charge −2 every held start rebonded, so that the defect left the site at which it was made, or spread into the glass. A level to a charge that stayed includes that rearrangement, which needn't be undone when the carrier returns.", "HSE06": -0.4, "HISS": -0.5, "r²SCAN": -0.32}, {"member": "SH", "note": "At mid-gap HSE06 has the charge −1 when bare, and 0 with the passivant. The stack was built round an H atom at this site, so a larger passivant may have less room than one that was there as the insulator grew.", "HSE06": -0.84, "HISS": -1.08, "r²SCAN": -0.9}, {"member": "Sb in place of the Ge", "note": "At mid-gap HSE06 has the charge −1 when bare, and 0 with the passivant.", "HSE06": -0.02, "HISS": -0.16, "r²SCAN": -0.03}], "agreement": {"margin": 0.05, "all methods": {"on_each_member's_sign": {"agree": 8, "disagree": 0, "too_close_to_tell": 1}, "on_each_pair's_order": {"agree": 35, "disagree": 1}}, "HISS against HSE06": {"on_each_member's_sign": {"agree": 8, "disagree": 0, "too_close_to_tell": 1}, "on_each_pair's_order": {"agree": 36, "disagree": 0}, "mean_difference": -0.23, "mean_absolute_difference_as_percent_of_the_mean_size": 15.7, "mean_absolute_difference_in_changes_between_members_as_percent_of_their_mean_size": 8.6}, "r²SCAN against HSE06": {"on_each_member's_sign": {"agree": 8, "disagree": 0, "too_close_to_tell": 1}, "on_each_pair's_order": {"agree": 35, "disagree": 1}, "mean_difference": -0.0256, "mean_absolute_difference_as_percent_of_the_mean_size": 4.5, "mean_absolute_difference_in_changes_between_members_as_percent_of_their_mean_size": 6.0}}}, {"quantity": "the level 0/−1 with the passivant, in eV over the valence edge of Ge", "methods_and_checks": ["Plane-wave PAW DFT, with waves that fade out about a cutoff of 510 eV and end at 561, the one k-point (¼, ¼, ¼) and 0.01 eV of Gaussian smearing. The meta-GGA r²SCAN and the screened hybrid HSE06 each relaxed all the atoms, at a fixed lattice. The learned potential PET-MAD proposed the forms. Each defect is in its lowest held charge, and a group such as OH is whole unless a note says otherwise. A layer's band edges are calculated apart, in the same functional on a k-mesh, and lined up by the potential at its inner atoms. They are the bulk material's, and lack a thin layer's confinement, though a monolayer's are those of the lone sheet. A crystal's have r²SCAN's shift from spin–orbit coupling, which nothing else has, and a glass's lie in the tails of its bands. Against 10 measured activation energies of H₂'s reaction with dangling bonds and of the H's loss, with zero-point terms, HSE06 was 0.35 eV off on average (16% of their size). That missed our marks, but beat predicting no change between like cases. The others' mean misses were: HISS 0.36 eV (17%), r²SCAN 0.39 eV (18%). At the Si and Ge of a channel, its barriers counted from H₂ in the gas were on average 0.33 eV too low (21%), and its energies to free an H atom 0.48 eV too high (18%). Some of the measured barriers count from H₂ dissolved in the oxide, which could move that first error by 0.1 eV (6%) either way. Those are all in Si, SiGe, SiC or SiO₂, and no other material's, passivant's or step's energy was checked. r²SCAN's anharmonic X–H stretches were on average 2.6% from 12 measured ones, some of them on free surfaces. That failed our check, as it did no better between like cases than predicting no change. Against 10 measured levels of dangling bonds at Si and SiC under SiO₂, HSE06 was 0.58 eV off on average (28% of the gap). That failed our check, as it did no better between like cases than predicting no change. On Si its +1/0 levels were on average 0.31 eV too low (28%), and its 0/−1 levels 0.13 eV too high (12%). On SiC those of a C adatom over a second-layer C, which may not be the measured centre, were 2.01 eV too high (62%). Against 46 measured levels of main-group defects in bulk crystals, placed in the middle of such stacks' channels, HSE06 gave a value for 43, and was 0.13 eV off on average (7% of the gap). That missed our marks, but beat predicting no change between like cases. Against 24 measured levels of transition metals placed likewise, HSE06 was 0.18 eV off on average (13% of the gap). That passed our check. Against 9 measured levels in insulators, which are less surely assigned, HSE06 gave a value for 7, and was 0.54 eV off on average (8% of the insulator's calculated gap), mostly too low. That missed our marks, but beat predicting no change between like cases. Against 36 measured valence offsets at insulators, HSE06 was 0.73 eV off on average (36% of their size), mostly too low. That missed our marks, but beat predicting no change between like cases. HSE06's isotropic hyperfine couplings were a median of 22% from 9 measured ones. That missed our marks, but beat predicting no change between like cases. For Al₂O₃ on Ge(001), the HSE06 barrier for holes from Ge into amorphous Al₂O₃, as a mean over its interfaces, is 0.90 eV (28%) under one laboratory's measurement. "], "members": [{"member": "B in place of the Ge", "note": "With the passivant: In HSE06 these atoms have left their sites in the clean stack, by up to 1.8 Å: in charge −1 and −2, O99. The energies and levels of such a charge include that rearrangement.", "HSE06": 0.41, "HISS": 0.59, "TASK": 0.28, "r²SCAN": 0.14}, {"member": "P in place of the Ge", "note": "In HSE06 these two charges are never the lowest together. With the passivant: In HSE06's charge −2 every held start rebonded, so that the defect left the site at which it was made, or spread into the glass. A level to a charge that stayed includes that rearrangement, which needn't be undone when the carrier returns.", "HSE06": 1.07, "HISS": 1.29, "TASK": 0.73, "r²SCAN": 0.73}, {"member": "Sb in place of the Ge", "HSE06": 0.58, "HISS": 0.83, "TASK": 0.31, "r²SCAN": 0.33}], "agreement": {"margin": 0.05, "HISS against HSE06": {"on_each_member's_sign": {"agree": 3, "disagree": 0}, "on_each_pair's_order": {"agree": 3, "disagree": 0}, "mean_difference": 0.217, "mean_absolute_difference_as_percent_of_the_mean_size": 31.6, "mean_absolute_difference_in_changes_between_members_as_percent_of_their_mean_size": 10.6}, "TASK against HSE06": {"on_each_member's_sign": {"agree": 3, "disagree": 0}, "on_each_pair's_order": {"agree": 2, "disagree": 0, "too_close_to_tell": 1}, "mean_difference": -0.247, "mean_absolute_difference_as_percent_of_the_mean_size": 35.9, "mean_absolute_difference_in_changes_between_members_as_percent_of_their_mean_size": 31.8}, "r²SCAN against HSE06": {"on_each_member's_sign": {"agree": 3, "disagree": 0}, "on_each_pair's_order": {"agree": 3, "disagree": 0}, "mean_difference": -0.287, "mean_absolute_difference_as_percent_of_the_mean_size": 41.7, "mean_absolute_difference_in_changes_between_members_as_percent_of_their_mean_size": 13.6}}}, {"quantity": "the level −1/−2 with the passivant, in eV over the valence edge of Ge", "methods_and_checks": ["Plane-wave PAW DFT, with waves that fade out about a cutoff of 510 eV and end at 561, the one k-point (¼, ¼, ¼) and 0.01 eV of Gaussian smearing. The meta-GGA r²SCAN and the screened hybrid HSE06 each relaxed all the atoms, at a fixed lattice. The learned potential PET-MAD proposed the forms. Each defect is in its lowest held charge, and a group such as OH is whole unless a note says otherwise. A layer's band edges are calculated apart, in the same functional on a k-mesh, and lined up by the potential at its inner atoms. They are the bulk material's, and lack a thin layer's confinement, though a monolayer's are those of the lone sheet. A crystal's have r²SCAN's shift from spin–orbit coupling, which nothing else has, and a glass's lie in the tails of its bands. Against 10 measured activation energies of H₂'s reaction with dangling bonds and of the H's loss, with zero-point terms, HSE06 was 0.35 eV off on average (16% of their size). That missed our marks, but beat predicting no change between like cases. The others' mean misses were: HISS 0.36 eV (17%), r²SCAN 0.39 eV (18%). At the Si and Ge of a channel, its barriers counted from H₂ in the gas were on average 0.33 eV too low (21%), and its energies to free an H atom 0.48 eV too high (18%). Some of the measured barriers count from H₂ dissolved in the oxide, which could move that first error by 0.1 eV (6%) either way. Those are all in Si, SiGe, SiC or SiO₂, and no other material's, passivant's or step's energy was checked. r²SCAN's anharmonic X–H stretches were on average 2.6% from 12 measured ones, some of them on free surfaces. That failed our check, as it did no better between like cases than predicting no change. Against 10 measured levels of dangling bonds at Si and SiC under SiO₂, HSE06 was 0.58 eV off on average (28% of the gap). That failed our check, as it did no better between like cases than predicting no change. On Si its +1/0 levels were on average 0.31 eV too low (28%), and its 0/−1 levels 0.13 eV too high (12%). On SiC those of a C adatom over a second-layer C, which may not be the measured centre, were 2.01 eV too high (62%). Against 46 measured levels of main-group defects in bulk crystals, placed in the middle of such stacks' channels, HSE06 gave a value for 43, and was 0.13 eV off on average (7% of the gap). That missed our marks, but beat predicting no change between like cases. Against 24 measured levels of transition metals placed likewise, HSE06 was 0.18 eV off on average (13% of the gap). That passed our check. Against 9 measured levels in insulators, which are less surely assigned, HSE06 gave a value for 7, and was 0.54 eV off on average (8% of the insulator's calculated gap), mostly too low. That missed our marks, but beat predicting no change between like cases. Against 36 measured valence offsets at insulators, HSE06 was 0.73 eV off on average (36% of their size), mostly too low. That missed our marks, but beat predicting no change between like cases. HSE06's isotropic hyperfine couplings were a median of 22% from 9 measured ones. That missed our marks, but beat predicting no change between like cases. For Al₂O₃ on Ge(001), the HSE06 barrier for holes from Ge into amorphous Al₂O₃, as a mean over its interfaces, is 0.90 eV (28%) under one laboratory's measurement. "], "members": [{"member": "B in place of the Ge", "note": "With the passivant: In HSE06 these atoms have left their sites in the clean stack, by up to 1.8 Å: in charge −1 and −2, O99. The energies and levels of such a charge include that rearrangement.", "r²SCAN": 0.32}, {"member": "P in place of the Ge", "note": "In HSE06 these two charges are never the lowest together. With the passivant: In HSE06's charge −2 every held start rebonded, so that the defect left the site at which it was made, or spread into the glass. A level to a charge that stayed includes that rearrangement, which needn't be undone when the carrier returns.", "HSE06": 0.4, "HISS": 0.7, "TASK": 0.12, "r²SCAN": 0.18}, {"member": "Sb in place of the Ge", "HSE06": 0.7, "HISS": 0.98, "TASK": 0.63, "r²SCAN": 0.48}]}, {"quantity": "the binding energy against the free atoms or radicals, in eV, with the Fermi level at mid-gap in Ge", "methods_and_checks": ["Plane-wave PAW DFT, with waves that fade out about a cutoff of 510 eV and end at 561, the one k-point (¼, ¼, ¼) and 0.01 eV of Gaussian smearing. The meta-GGA r²SCAN and the screened hybrid HSE06 each relaxed all the atoms, at a fixed lattice. The learned potential PET-MAD proposed the forms. Each defect is in its lowest held charge, and a group such as OH is whole unless a note says otherwise. A layer's band edges are calculated apart, in the same functional on a k-mesh, and lined up by the potential at its inner atoms. They are the bulk material's, and lack a thin layer's confinement, though a monolayer's are those of the lone sheet. A crystal's have r²SCAN's shift from spin–orbit coupling, which nothing else has, and a glass's lie in the tails of its bands. Against 10 measured activation energies of H₂'s reaction with dangling bonds and of the H's loss, with zero-point terms, HSE06 was 0.35 eV off on average (16% of their size). That missed our marks, but beat predicting no change between like cases. The others' mean misses were: HISS 0.36 eV (17%), r²SCAN 0.39 eV (18%). At the Si and Ge of a channel, its barriers counted from H₂ in the gas were on average 0.33 eV too low (21%), and its energies to free an H atom 0.48 eV too high (18%). Some of the measured barriers count from H₂ dissolved in the oxide, which could move that first error by 0.1 eV (6%) either way. Those are all in Si, SiGe, SiC or SiO₂, and no other material's, passivant's or step's energy was checked. r²SCAN's anharmonic X–H stretches were on average 2.6% from 12 measured ones, some of them on free surfaces. That failed our check, as it did no better between like cases than predicting no change. Against 10 measured levels of dangling bonds at Si and SiC under SiO₂, HSE06 was 0.58 eV off on average (28% of the gap). That failed our check, as it did no better between like cases than predicting no change. On Si its +1/0 levels were on average 0.31 eV too low (28%), and its 0/−1 levels 0.13 eV too high (12%). On SiC those of a C adatom over a second-layer C, which may not be the measured centre, were 2.01 eV too high (62%). Against 46 measured levels of main-group defects in bulk crystals, placed in the middle of such stacks' channels, HSE06 gave a value for 43, and was 0.13 eV off on average (7% of the gap). That missed our marks, but beat predicting no change between like cases. Against 24 measured levels of transition metals placed likewise, HSE06 was 0.18 eV off on average (13% of the gap). That passed our check. Against 9 measured levels in insulators, which are less surely assigned, HSE06 gave a value for 7, and was 0.54 eV off on average (8% of the insulator's calculated gap), mostly too low. That missed our marks, but beat predicting no change between like cases. Against 36 measured valence offsets at insulators, HSE06 was 0.73 eV off on average (36% of their size), mostly too low. That missed our marks, but beat predicting no change between like cases. HSE06's isotropic hyperfine couplings were a median of 22% from 9 measured ones. That missed our marks, but beat predicting no change between like cases. For Al₂O₃ on Ge(001), the HSE06 barrier for holes from Ge into amorphous Al₂O₃, as a mean over its interfaces, is 0.90 eV (28%) under one laboratory's measurement. "], "members": [{"member": "Cl", "note": "At mid-gap HSE06 has the charge −1 when bare, and 0 with the passivant. The stack was built round an H atom at this site, so a larger passivant may have less room than one that was there as the insulator grew.", "HSE06": 2.97, "HISS": 3.09, "r²SCAN": 3.15}, {"member": "F", "note": "At mid-gap HSE06 has the charge −1 when bare, and 0 with the passivant. The stack was built round an H atom at this site, so a larger passivant may have less room than one that was there as the insulator grew. In HSE06 the passivant isn't only a cap, as it also bonds to other atoms: in charge 0, Al133. Such a charge's energies aren't those of one bond.", "HSE06": 4.71, "HISS": 4.94, "r²SCAN": 4.88}, {"member": "H", "note": "At mid-gap HSE06 has the charge −1 when bare, and 0 with the passivant.", "HSE06": 2.87, "HISS": 3.05, "r²SCAN": 2.89}, {"member": "NH₂", "note": "At mid-gap HSE06 has the charge −1 when bare, and 0 with the passivant. The stack was built round an H atom at this site, so a larger passivant may have less room than one that was there as the insulator grew. In HSE06 the passivant isn't only a cap, as it also bonds to other atoms: in charge 0, Al133. Such a charge's energies aren't those of one bond.", "HSE06": 3.23, "HISS": 3.45, "r²SCAN": 3.26}, {"member": "OH", "note": "At mid-gap HSE06 has the charge −1 when bare, and 0 with the passivant. The stack was built round an H atom at this site, so a larger passivant may have less room than one that was there as the insulator grew. In HSE06 the passivant isn't only a cap, as it also bonds to other atoms: in charge 0, Al133. Such a charge's energies aren't those of one bond.", "HSE06": 3.86, "HISS": 4.09, "r²SCAN": 3.96}, {"member": "SH", "note": "At mid-gap HSE06 has the charge −1 when bare, and 0 with the passivant. The stack was built round an H atom at this site, so a larger passivant may have less room than one that was there as the insulator grew.", "HSE06": 2.18, "HISS": 2.32, "r²SCAN": 2.34}], "agreement": {"margin": 0.05, "all methods": {"on_each_member's_sign": {"agree": 6, "disagree": 0}, "on_each_pair's_order": {"agree": 14, "disagree": 0, "too_close_to_tell": 1}}, "HISS against HSE06": {"on_each_member's_sign": {"agree": 6, "disagree": 0}, "on_each_pair's_order": {"agree": 14, "disagree": 0, "too_close_to_tell": 1}, "mean_difference": 0.187, "mean_absolute_difference_as_percent_of_the_mean_size": 5.7, "mean_absolute_difference_in_changes_between_members_as_percent_of_their_mean_size": 5.4}, "r²SCAN against HSE06": {"on_each_member's_sign": {"agree": 6, "disagree": 0}, "on_each_pair's_order": {"agree": 15, "disagree": 0}, "mean_difference": 0.11, "mean_absolute_difference_as_percent_of_the_mean_size": 3.3, "mean_absolute_difference_in_changes_between_members_as_percent_of_their_mean_size": 8.1}}}]}